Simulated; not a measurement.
{"formula": "C8H15AlN4O8P2", "space_group": "P-1", "property": "band gap", "method": {"name": "HSE06, without phonons or spin–orbit coupling, but for the values that name the coupling", "program": "dft", "known_error": "In our tests on crystals other than halides to which it gave 4 to 6 eV, HSE06 missed 14 measured band gaps by 0.4 eV on average, nearly always too narrow, and 28 edges of absorption by as much, either way."}, "notes": ["Coordinates of k are in the reciprocal axes of the conventional cell."], "values": {"band_gap_eV": 5.77, "gap_type": "direct", "valence_top_at": "zone-boundary point k = (0, 0, 0.5)", "conduction_bottom_at": "zone-boundary point k = (0, 0, 0.5)", "least_direct_gap_eV": 5.77, "band_gap_with_spin_orbit_eV": 5.78}, "structure": {"cell": {"a": 8.422, "b": 9.465, "c": 9.988, "alpha": 109.28, "beta": 90.65, "gamma": 105.17}, "sites": [["Al", "2i", 0.2407, 0.4901, 0.4548], ["C", "2i", 0.0548, 0.9111, 0.7754], ["C", "2i", 0.1488, 0.8938, 0.8774], ["C", "2i", 0.1722, 0.1454, 0.933], ["C", "2i", 0.2174, 0.3152, 0.0085], ["C", "2i", 0.3193, 0.1327, 0.5659], ["C", "2i", 0.3289, 0.9936, 0.5712], ["C", "2i", 0.3871, 0.7399, 0.117], ["C", "2i", 0.5082, 0.8199, 0.2452], ["P", "2i", 0.0067, 0.3913, 0.6735], ["P", "2i", 0.4983, 0.3249, 0.2961], ["O", "2i", 0.0442, 0.7656, 0.3117], ["O", "2i", 0.0955, 0.3881, 0.5378], ["O", "2i", 0.1252, 0.5194, 0.8047], ["O", "2i", 0.1444, 0.5468, 0.3345], ["O", "2i", 0.3371, 0.3534, 0.3587], ["O", "2i", 0.3781, 0.6554, 0.5769], ["O", "2i", 0.4279, 0.5516, 0.7707], ["O", "2i", 0.4616, 0.1587, 0.1938], ["N", "2i", 0.0714, 0.068, 0.8123], ["N", "2i", 0.2204, 0.0409, 0.9743], ["N", "2i", 0.4216, 0.2469, 0.6808], ["N", "2i", 0.4358, 0.0261, 0.6892], ["H", "2i", 0.0179, 0.173, 0.3207], ["H", "2i", 0.0215, 0.1256, 0.7563], ["H", "2i", 0.1532, 0.3434, 0.1042], ["H", "2i", 0.1705, 0.7901, 0.8869], ["H", "2i", 0.1825, 0.3727, 0.9395], ["H", "2i", 0.249, 0.5328, 0.7933], ["H", "2i", 0.2501, 0.161, 0.4921], ["H", "2i", 0.2626, 0.7424, 0.1459], ["H", "2i", 0.2688, 0.8767, 0.5013], ["H", "2i", 0.3069, 0.0744, 0.063], ["H", "2i", 0.3498, 0.3607, 0.0436], ["H", "2i", 0.4178, 0.7963, 0.0375], ["H", "2i", 0.3875, 0.6188, 0.0695], ["H", "2i", 0.4354, 0.3662, 0.7107], ["H", "2i", 0.4709, 0.9466, 0.7266]], "relaxed_in": "r²SCAN+rVV10", "starting_structure": "a measured one from the Crystallography Open Database"}, "ground_state": {"method": "r²SCAN+rVV10", "program": "dft", "energy_above_hull_meV_per_atom": 117, "band_gap_eV": 4.85, "magnetic_order": "none"}, "notes_on_the_results": {"notes": ["The gap with spin–orbit coupling is HSE06's, plus the 0.01 eV that the coupling adds to the gap in r²SCAN on this structure."]}, "run_times": {"this_property": ["HSE06 single point with band energies (76 atoms, 8 k-points, bands at 4 k-points): 41 s on 32 vCPUs (AMD EPYC).", "r²SCAN single point, 2 runs (76 atoms): 11 s (18 k-points) and 20 s (60 k-points) on 16 vCPUs (AMD EPYC).", "r²SCAN single point with band energies, 2 runs (76 atoms, 18 k-points): 20 s (bands at 22 k-points) and 41 s (bands at 70 k-points) on 16 vCPUs (AMD EPYC).", "r²SCAN+SOC single point with band energies (76 atoms, 18 k-points, with a search for the band edges over many further k-points): 44 s on 16 vCPUs (AMD EPYC).", "Together these used 58 vCPU-minutes.", "Of these, the runs added for a study of the band edges with spin–orbit coupling (methods run: r²SCAN, r²SCAN+SOC) used 36 vCPU-minutes.", "A calculation may also rest on runs that weren't added for it."]}}